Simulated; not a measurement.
{"formula": "Li2HfF6", "space_group": "P-31m", "property": "point defect", "of": {"defect": "Eu on Li's site"}, "method": {"name": "DD-RSH-CAM supercell at one k-point, with the atoms held where r²SCAN left them after a search in PBEsol, and corrected for its size", "program": "VASP 6.6.1, with our DFT code for the band gap and the permittivities, and pydefect 0.10.1 for the correction", "known_error": "Levels of a 4f shell weren't checked against measurement, but in r²SCAN Eu's lay 1.1 and 2.9 eV nearer the valence band, in two crystals, than an empirical model of spectra puts them."}, "notes": ["Charges from +4 to −2 were calculated, in a supercell of 72 atoms whose images lie 9.9 Å apart. There, at one mean-value k-point, away from Γ, VASP relaxed 24 defect structures with PBEsol, and then, with r²SCAN, the best at each charge that the defect held. A relaxation stops, often at its first step in the second functional, once it is predicted to gain under 4 meV more in the first or 8 meV in the second, and that gain is counted. One that runs out of steps may have up to 50 meV left. The size correction (after Kumagai and Oba) uses a static permittivity of 7.9 to 9.8 by axis.", "VASP then ran DD-RSH-CAM on six of the defect's structures and on the perfect cell, with the atoms held. Those are the states that were stable in r²SCAN or might become so, with any other spin that lay lowest in PBEsol but that neither of the two could hold, and the hybrid hasn't tested any other charge. The valence-band top is the perfect cell's highest level, moved by r²SCAN's step from its k-point to the true top, and the gap of 14.1 eV is DD-RSH-CAM's by our DFT code. These values leave out spin–orbit coupling, which narrows the ground state's gap by 0.08 eV. DD-RSH-CAM's share of exact exchange falls from 100% at short range to 45% at long range, which is the inverse of the crystal's electronic permittivity, and is half way between at 0.3 Å. Where a band edge is made of d levels whose shell isn't full, DD-RSH-CAM's gap can be far too wide: by 1 to 3 eV in the monoxides from MnO to NiO (Liu et al., 2020, J. Phys.: Condens. Matter 32, 015502). In our tests it is 0.7 eV too wide in TiO₂, whose shell is empty, and in LiCoO₂, whose cobalt has no moment, it is 6.5 eV where HSE06 gives 4.2.", "Each charge's spin was set by Hund's rule.", "The remaining notes are on the crystal's structure and ground state.", "The gap of a halide in r²SCAN is typically 25 to 35% too narrow, by our tests."], "caution": "Some of these results are doubtful; see the notes after them.", "values": {"stable_charges": null, "transition_levels": null}, "structure": {"cell": {"a": 4.942, "c": 4.62}, "sites": [["Li", "2c", "1/3", "2/3", 0], ["Hf", "1b", 0, 0, 0.5], ["F", "6k", 0.3293, 0, 0.2442]], "relaxed_in": "r²SCAN", "starting_structure": "a measured one from the Crystallography Open Database"}, "ground_state": {"method": "r²SCAN", "program": "our DFT code", "energy_above_hull_meV_per_atom": 0, "magnetic_order": "none"}, "notes_on_the_results": {"notes": ["Its levels in DD-RSH-CAM aren't settled, since not every run finished soundly.", "Counting from the valence-band top, the study from r²SCAN's energies, in HSE06's gap of 9.9 eV, has (+2/+1) at 4.98 eV; (+1/0) at 8.75 eV; (0/−1) at 9.21 eV; (−1/−2) at 9.32 eV. That puts (+2/+1) 4.93 eV, (+1/0) 1.15 eV, (0/−1) 0.69 eV and (−1/−2) 0.58 eV below HSE06's conduction-band bottom.", "These further numbers aren't settled. DD-RSH-CAM has only a state at a charge of +3, and so no level.", "The remaining notes are on the crystal's structure and ground state.", "Learned potentials relaxed some other structures of this formula and put them higher, and DFT didn't calculate them, so one may still be lower."]}, "run_times": {"this_property": ["Our DFT code, r²SCAN DFPT permittivity and Born charges with their ground state (9 atoms, 5×5×5 k-mesh, further k-points of its own for the field's response): 11 s on 4 vCPUs (AMD EPYC).", "Our DFT code, RPA@r²SCAN dielectric matrix at one q-point with its ground state (9 atoms, 2×2×2 k-mesh, 877 empty bands, 150 eV screening cutoff): 20 s on 4 vCPUs (Intel Xeon).", "Our DFT code, DD-RSH-CAM single point (9 atoms, 4×4×4 k-mesh): 21 s on 16 vCPUs (Intel Xeon).", "Our DFT code, DD-RSH-CAM's screened stand-in single point with band energies (9 atoms, 4×4×4 k-mesh, bands at 2 k-points): 20 s on 16 vCPUs (Intel Xeon).", "Our DFT code, r²SCAN single point (9 atoms, 5×5×5 k-mesh): 7 s on 4 vCPUs (Intel Xeon).", "Our DFT code, HSE06 single point with band energies (9 atoms, 4×4×4 k-mesh, bands at 2 k-points): 8 s on 16 vCPUs (AMD EPYC).", "Our DFT code, r²SCAN single point with band energies (9 atoms, 252 k-points, bands at 4 k-points): 10 s on 4 vCPUs (Intel Xeon).", "Our DFT code, r²SCAN DFPT Γ-point phonons, permittivity and Born charges with their ground state (9 atoms, 5×5×5 k-mesh, further k-points of its own for the field's response): 13 s on 16 vCPUs (Intel Xeon).", "pydefect, finite-size charge corrections, 26 runs: 2 to 4 s each on 4 vCPUs, summing to 59 s.", "Its runs, timed or not, include those on the perfect crystal, and the semilocal search for the defect's structures."]}}